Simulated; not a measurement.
{"formula": "Au2InGa2", "space_group": "P2_1/m", "property": "orbital make-up of the electronic states", "method": {"name": "r²SCAN, with Löwdin's projections of the states", "program": "our DFT code", "known_error": "In our tests on 61 crystals, our DFT code and VASP agreed within 0.05 eV on a centre and 1 point on a share nine times in ten, but another choice of orbitals often changes a share by 10 to 60% of itself, and typically moves a centre by 0.1 eV, or by 0.3 for an early metal's d and 0.7 for a metal's p."}, "notes": ["Our DFT code projects the states on free atoms' orbitals, made orthogonal by Löwdin's method, and our own script averages over energy, so counts and shares are approximate.", "A shell's centre is the mean energy of the middle 80% of its filled states, over all its element's atoms, and its marks are the means around their 10% and 90% points. Its count includes its share of the bonds, so a formally empty shell has one too.", "Energies are from the Fermi level, and states are counted down to −12 eV, or −17 for In 5s, In 5p, Ga 4s and Ga 4p. A shell may have gaps between its marks, so its centre is a mean and needn't be a level. Weight in a distant band can pull a mark far out, and the centre too.", "Densities of states are of both spins, and are converged to about 5%, except beside narrow peaks and in dips. Those at the Fermi level are averaged over about 0.1 eV, so beside a steep edge they take in its tail.", "The rest of the states lies in shells that aren't named, such as most elements' outer s, or in no orbital, as between the atoms. Most metals' empty p shells aren't projected on, so their neighbours' counts and shares take in part of that weight.", "These states are calculated without spin–orbit coupling, which would split Au 5d and In 5p."], "caution": "The crystal's structure or ground state is in some doubt; see the notes after the results.", "structure": {"cell": {"a": 5.139, "b": 4.393, "c": 8.918, "beta": 92.5}, "sites": [["Au", "2e", 0.1738, 0.25, 0.0389], ["Au", "2e", 0.2763, 0.25, 0.6385], ["In", "2e", 0.669, 0.25, 0.1676], ["Ga", "2e", 0.7841, 0.25, 0.5117], ["Ga", "2e", 0.7682, 0.25, 0.8018]], "relaxed_in": "r²SCAN", "starting_structure": "a calculated one from the Alexandria database"}, "values": {"filled_shells": {"Au 5d": {"electrons_per_atom": 9.6, "centre_eV": -5.23, "lower_mark_eV": -6.6, "upper_mark_eV": -3.9}, "In 5s": {"electrons_per_atom": 1.2, "centre_eV": -5.67, "lower_mark_eV": -9.1, "upper_mark_eV": -1.2}, "In 5p": {"electrons_per_atom": 2.0, "centre_eV": -3.96, "lower_mark_eV": -8.5, "upper_mark_eV": -0.6}, "Ga 4s": {"electrons_per_atom": 1.3, "centre_eV": -6.24, "lower_mark_eV": -9.4, "upper_mark_eV": -1.3}, "Ga 4p": {"electrons_per_atom": 2.1, "centre_eV": -3.89, "lower_mark_eV": -8.1, "upper_mark_eV": -0.7}}, "states_at_the_fermi_level_per_eV_per_atom": 0.28, "mean_states_per_eV_per_atom_in_ranges_from_the_fermi_level": {"−1.5 to 0 eV": 0.34, "−0.3 to 0 eV": 0.28, "0 to 0.3 eV": 0.27, "0 to 1.5 eV": 0.31}, "shares_at_the_fermi_level_percent": {"Ga 4p": 39, "In 5p": 22, "Ga 4s": 11, "Au 5d": 10, "In 5s": 6, "the rest": 11}, "states_at_the_fermi_level_per_eV_per_atom_of_its_element": {"Au 5d": 0.072, "In 5s": 0.082, "In 5p": 0.31, "Ga 4s": 0.079, "Ga 4p": 0.27}}, "ground_state": {"method": "r²SCAN", "program": "our DFT code", "energy_above_hull_meV_per_atom": 91, "magnetic_order": "none"}, "notes_on_the_results": {"notes": ["Within 1.5 eV of the Fermi level the density of states, per eV and atom and averaged over about 0.1 eV, is highest (0.38) at +1.05 eV. Within 1.5 eV of the Fermi level it is lowest (0.26) at +0.05 eV.", "The remaining notes are on the crystal's structure and ground state.", "The crystal lies 91 meV per atom above another structure of this formula, one from the Materials Project in space group P6_3/mmc."]}, "run_times": {"this_property": ["Our DFT code, r²SCAN single point with density of states (10 atoms, 224 k-points, 1,560-point k-mesh for the density of states): 78 s on 16 vCPUs (Intel Xeon)."]}}